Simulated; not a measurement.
{"formula": "KTbMo2O8", "space_group": "Pbcn", "property": "band gap", "method": {"name": "HSE06, without phonons or spin–orbit coupling", "program": "our DFT code"}, "notes": ["Real 4f levels can lie within the gap, and absorb light below it.", "The remaining notes are on the crystal's structure and ground state.", "Tb is calculated as trivalent, with its 4f electrons held in the core, so their moment and levels are left out. Its PAW file is pslibrary's, regenerated with an added f projector that was set by agreement with VASP."], "values": {"band_gap_eV": 5.02, "gap_type": "direct", "valence_top_at": "Γ", "conduction_bottom_at": "Γ", "least_direct_gap_eV": 5.02}, "structure": {"cell": {"a": 5.081, "b": 18.442, "c": 7.965}, "sites": [["K", "4c", 0, 0.227, 0.25], ["Tb", "4c", 0, 0.9953, 0.25], ["Mo", "8d", 0.02, 0.3986, 0.512], ["O", "8d", 0.1078, 0.3122, 0.9816], ["O", "8d", 0.2298, 0.4013, 0.3353], ["O", "8d", 0.24, 0.4065, 0.6862], ["O", "8d", 0.2497, 0.465, 0.0028]], "relaxed_in": "r²SCAN", "starting_structure": "a measured one from the Crystallography Open Database"}, "ground_state": {"method": "r²SCAN", "program": "our DFT code", "energy_above_hull_meV_per_atom": 0, "band_gap_eV": 3.96, "magnetic_order_without_4f_moments": "none"}, "notes_on_the_results": {"notes": ["The remaining notes are on the crystal's structure and ground state.", "Tb's filled 4f level can really lie above the anions' bands, and narrow the gap greatly. Tb₂O₃'s measured optical gap is 3.8 eV (quoted by Gillen et al., arXiv:1208.0503), while in our test HSE06 gave 5.1 with Tb's 4f shell frozen."], "on_the_method": {"known_error": "In our tests on 35 oxides of early transition metals to which it gave over 4 eV, HSE06's gap was always wider than the measured one, mostly an edge of absorption, by 1.0 eV on average."}}, "run_times": {"this_property": ["Our DFT code, HSE06 single point with band energies (48 atoms, 8 k-points, bands at 5 k-points): 4.9 min on 32 vCPUs (AMD EPYC)."]}}